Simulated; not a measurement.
{"formula": "RuOF2", "space_group": "P2_1", "property": "band gap", "method": {"name": "HSE06, without phonons or spin–orbit coupling", "program": "dft", "known_error": "In our one test on a magnet of a 4d or 5d metal HSE06's gap was about 2 eV wider than the measured one, and in 44 magnetic insulators of 3d metals it missed by 0.7 eV on average."}, "notes": ["Whether the gap is direct is judged in the zone of the magnetic cell, which is twice as large as the crystal's primitive cell and folds its bands.", "An atomic sphere holds only a third to three quarters of a 4d or 5d ion's spin.", "The remaining notes are on the crystal's structure and ground state.", "r²SCAN can choose the wrong magnetic order, or give one to a crystal that really has none."], "caution": "The crystal's structure or ground state is in some doubt; see the notes after the results.", "values": {"band_gap_eV": 1.68, "gap_type": "indirect", "least_direct_gap_eV": 1.75, "sizes_of_the_largest_moments_within_atomic_spheres_μB": {"Ru": 0.91}}, "structure": {"cell": {"a": 4.796, "b": 7.172, "c": 5.422, "beta": 100.87}, "sites": [["Ru", "2a", -0.0001, 0, 0.1961], ["Ru", "2a", 0.4712, 0.2014, 0.5834], ["O", "2a", 0.2135, 0.301, 0.7497], ["O", "2a", 0.3249, 0.9401, 0.4465], ["F", "2a", 0.1871, 0.6145, 0.5414], ["F", "2a", 0.2045, 0.9442, 0.9467], ["F", "2a", 0.2363, 0.2438, 0.2438], ["F", "2a", 0.2998, 0.6133, 0.0879]], "relaxed_in": "r²SCAN", "starting_structure": "a calculated one from the Open Quantum Materials Database"}, "ground_state": {"method": "r²SCAN", "program": "dft", "energy_above_hull_meV_per_atom": 91, "band_gap_eV": 0.3, "magnetic_order": "antiferromagnetic"}, "notes_on_the_results": {"notes": ["The remaining notes are on the crystal's structure and ground state.", "Another structure of this formula, one from OQMD in space group Immm, lies 70 meV per atom below the crystal.", "The ground state leaves out spin–orbit coupling, which is strong on Ru, and can change or remove the moments, and with them the order and any gap."]}, "run_times": {"this_property": ["HSE06 single point with band energies (32 atoms, 24 k-points, bands at 7 k-points, spin-polarised): 3.6 min on 16 vCPUs (Intel Xeon)."]}}